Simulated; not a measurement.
{"formula": "AlB2", "space_group": "P6/mmm", "property": "dilute substitutional solute", "of": {"solute": "Ba", "on_the_site_of": "Al"}, "method": {"name": "r²SCAN supercell, relaxed in a fixed cell and corrected for its strain", "program": "dft", "known_error": "In pure non-magnetic metals, plain r²SCAN missed 22 measured heats of solution by 0.13 eV on average and up to 0.5, 32 changes of volume by 0.6 Å³ and up to 3.8, with transition metals' the worst, and 18 bindings with a vacancy by 0.07 eV and up to 0.2, and all three heats at saturation were 0.3 to 0.7 eV too high; no compound was checked."}, "notes": ["One atom of Ba took the place of one of Al in a supercell of 81 atoms that repeats every 9.6 Å, and the atoms were relaxed in the fixed cell."], "caution": "Some of these results are doubtful; see the notes after them.", "values": {"replaces": "Al", "heat_of_solution_from_its_element_eV": 6.22, "chemical_potential_of_the_replaced_atom_for_that_heat_from_its_element_eV": 0.0, "heat_of_solution_at_saturation_eV": 9.18, "change_of_volume_Å3_per_solute_atom": 23.3, "strongest_binding_with_a_neighbouring_vacancy_that_is_not_rare_at_that_chemical_potential_eV": 0.43, "that_vacancy_is_of": "Al"}, "structure": {"cell": {"a": 2.993, "c": 3.269}, "sites": [["Al", "1a", 0, 0, 0], ["B", "2d", "1/3", "2/3", 0.5]], "relaxed_in": "r²SCAN", "starting_structure": "a calculated one from the Materials Project"}, "ground_state": {"method": "r²SCAN", "program": "dft", "energy_above_hull_meV_per_atom": 18, "magnetic_order": "none"}, "notes_on_the_results": {"notes": ["Its heat of solution on Al is 6.22 eV, counted from bcc Ba (space group Im-3m). That is for the growth of the host that favours the solute most, with a chemical potential, counted from the element at 0 K, of 0.00 eV for Al, in equilibrium with elemental Al. At saturation the heat on Al is 9.18 eV, with chemical potentials, counted from the elements at 0 K, of −2.95 eV for Ba and 0.00 eV for Al, in equilibrium with elemental Al, solid Al₂₃B₅₀ from the Materials Project and solid BaB₆ from the Materials Project. The higher the heat at saturation, the less dissolves there. The other elements' sites weren't calculated, and may be cheaper.", "Relaxing moves the nearest atoms: 12 B by 0.20 Å outwards. The Ba stays on the site, and as nearest neighbours has 12 B at 2.58 Å and 6 Al at 3.04 Å. By the cell's stress and the host's bulk modulus, each atom of Ba would swell the crystal by 23.3 Å³, or 275% of a mean atom's volume. For the fixed cell's strain, 0.32 eV has been taken off its energy there. For a large misfit, larger cells changed the heats by up to 0.2 eV in our three tests, and may change them by more. This state has no moments, and no run started with one on the solute.", "Its binding energy with a vacancy of Al at 2.99 Å is 0.43 eV, so they attract. There the Ba, which is on Al, moves 0.53 Å towards the empty site, which is 18% of the way. With other neighbours it is 1.68 eV for B at 2.38 Å and −0.28 eV for Al at 3.27 Å. Each is counted from the solute and the vacancy in cells of their own, with every cell corrected for its strain. A lone vacancy takes −0.75 eV on Al and 1.46 eV on B, in the growth for which the heat of solution is given. A kind that takes over 0.3 eV more than the cheapest is rare, and its binding doesn't count.", "A vacancy of B at 2.38 Å gains 1.68 eV beside the Ba, and alone takes only 1.46 eV in the growth for which the heat of solution is given. So by these energies the Ba would make its own vacancy, and dissolve more cheaply than the heat of solution says, which is for the lone atom.", "No site between the atoms was calculated. Each cell was relaxed again after the Ba, or a lone vacancy's neighbour, had been pushed 0.3 Å off its place, so that no symmetry could hold it. That gained no more than 0.02 eV. A lower form may still have been missed. Zero-point motion and the entropy of vibrations are left out."]}, "run_times": {"this_property": ["Choice of a supercell: 3 s on 16 vCPUs (AMD EPYC).", "r²SCAN single point (3 atoms, 5,832 k-points): 15 s on 16 vCPUs (Intel Xeon).", "r²SCAN single point, 8 runs: from 11 s (3 atoms, 5,832 k-points) to 2.0 min (80 atoms, 6×6×6 k-mesh) on 16 vCPUs (AMD EPYC), summing to 6.2 min.", "r²SCAN relaxation in a fixed cell, 18 runs (3×3×3 k-mesh): from 8 s (81 atoms, 4 steps) to 40 s (80 atoms, 6 steps) on 16 vCPUs (AMD EPYC), summing to 7.5 min.", "Together these used 3.7 vCPU-hours.", "Its runs, timed or not, include those on the perfect crystal, but not any shared ones behind its elements' energies and its competing phases."]}}